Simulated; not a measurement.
{"formula": "NiBr3", "space_group": "R-3", "property": "orbital make-up of the electronic states", "method": {"name": "r²SCAN+U+rVV10 (U = 2.4 eV on Ni), with Löwdin's projections of the states", "program": "our DFT code", "known_error": "In our tests on eleven compounds of Cr to Ni, VASP's U, which acts on other orbitals than our DFT code's, gave the d states 1 to 9 points more of the valence edge, in one made the lowest empty state another band's, and moved the d states' centre up by up to 0.4 eV and the anion's p down by up to 0.6 in the five where those were compared, while another choice of orbitals often changes a share by 10 to 60% of itself."}, "notes": ["Our DFT code projects the states on free atoms' orbitals, made orthogonal by Löwdin's method, and our own script averages over energy, so counts and shares are approximate.", "A shell's centre is the mean energy of the middle 80% of its filled states, over all its element's atoms, and its marks are the means around their 10% and 90% points. Its count includes its share of the bonds, so a formally empty shell has one too.", "Energies are from the Fermi level, and states are counted down to −12 eV, or −17 for Br 4p. A shell may have gaps between its marks, so its centre is a mean and needn't be a level. Weight in a distant band can pull a mark far out, and the centre too.", "The U lowers the filled states of the shell that it acts on and raises the empty ones, so these figures depend on its size.", "Densities of states are of both spins, and are converged to about 5%, except beside narrow peaks and in dips. Those at the Fermi level are averaged over about 0.1 eV, so beside a steep edge they take in its tail.", "The rest of the states lies in shells that aren't named, such as most elements' outer s, or in no orbital, as between the atoms. Most metals' empty p shells aren't projected on, so their neighbours' counts and shares take in part of that weight.", "These states are calculated without spin–orbit coupling, which would split Br 4p.", "The remaining notes are on the crystal's structure and ground state.", "r²SCAN+U+rVV10 can choose the wrong magnetic order, or give one to a crystal that really has none."], "caution": "The crystal's structure or ground state is in some doubt; see the notes after the results.", "values": {"filled_shells": {"Ni 3d": {"electrons_per_atom": 8.4, "centre_eV": -3.51, "lower_mark_eV": -5.1, "upper_mark_eV": -1.7}, "Br 4p": {"electrons_per_atom": 5.3, "centre_eV": -2.04, "lower_mark_eV": -4.4, "upper_mark_eV": -0.4}}, "states_at_the_fermi_level_per_eV_per_atom": 0.93, "mean_states_per_eV_per_atom_in_ranges_from_the_fermi_level": {"−1.5 to 0 eV": 1.14, "−0.3 to 0 eV": 1.02, "0 to 0.3 eV": 0.66, "0 to 1.5 eV": 0.17}, "shares_at_the_fermi_level_percent": {"Br 4p": 89, "Ni 3d": 10, "the rest": 1}, "states_at_the_fermi_level_per_eV_per_atom_of_its_element": {"Ni 3d": 0.37, "Br 4p": 1.11}}, "structure": {"cell": {"a": 6.159, "c": 18.452}, "sites": [["Ni", "6c", 0, 0, 0.1662], ["Br", "18f", 0.0019, 0.3508, 0.4213]], "relaxed_in": "r²SCAN+U+rVV10 (U = 2.4 eV on Ni)", "starting_structure": "a calculated one, made by putting other elements into a structure from the Materials Project or the Crystallography Open Database and relaxing it with the learned potential PET-OMat"}, "ground_state": {"method": "r²SCAN+U+rVV10", "program": "our DFT code", "energy_above_hull_meV_per_atom": 163, "magnetic_order": "ferromagnetic", "kind_of_order_is_decided_in_this_method": false}, "notes_on_the_results": {"notes": ["Within 1.5 eV of the Fermi level the density of states, per eV and atom and averaged over about 0.1 eV, is highest (1.56) at −0.75 eV. It stays above half of that from −1.13 to +0.08 eV. Within 1.5 eV of the Fermi level it is lowest (0.000) at +1.35 eV.", "The remaining notes are on the crystal's structure and ground state.", "The magnetic order is undecided, since the lowest states are too close to rank with confidence.", "The electrons with a U may settle in several states, and this is the lowest that a search found in this cell.", "The crystal comes out as a metal with its U, which suits insulators: a U favours moments, and an order of charges or orbitals that would open a gap can be missed."]}, "run_times": {"this_property": ["Our DFT code, r²SCAN+U+rVV10 single point with density of states (8 atoms, 7×7×7 k-mesh, 13×13×13 k-mesh for the density of states, spin-polarised): 60 s on 16 vCPUs (Intel Xeon)."]}}